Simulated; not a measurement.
{"material": "amorphous Al₂Be₂O₅ on GaN", "family": "amorphous insulators on GaN and silicon carbide", "design": {"channel": "GaN", "host": "Al", "guest": "Be", "share": 0.5, "nitrogen": 0}, "what": "one cell of amorphous Al₂Be₂O₅", "formula": "Al30Be30O75", "method": "Quenched from the melt with the learned potential PET-MAD, which also gave the vibrations, and relaxed with its cell in r²SCAN (our DFT code). The gap with vibrations is from one snapshot, so its difference from the gap at rest is noisy. A gap is at Γ. It passes over one filled level for every 20 anions, and up to as many empty ones that are spread over fewer than ten atoms. The optical permittivity is from r²SCAN in VASP.", "check_against_measurements": {"summary": "Barriers for holes were compared with 18 photoemission values from three groups, mostly of simple oxides on GaN. A change of insulator within one group's values was 0.63 eV off, against 1.03 eV for predicting no change, but among the metal oxides alone it was hardly better than predicting no change. Barriers for electrons failed the same check (1.6 eV off, no better than no change), and oxynitrides, the interface's own dipole and the other properties are unchecked.", "properties": {"barrier for holes": {"bar": "missed, with an error in a change of 0.63 eV, where 0.5 was allowed and predicting no change gives 1.03", "least_change_taken_as_resolved": "0.65 eV"}}, "failed": {"barrier for electrons": "an error in a change of 1.63 eV, against a bar of 0.50 and 1.60 for predicting no change"}}, "known_limit": "Against 12 measured cases on GaN and SiC, ten of this method's conduction edges were within about 0.8 eV, as often high as low. MgO's was about 3 eV too low, and that of an oxide of Al and Ti 1.5 eV too high. So a change in the barrier for electrons between insulators was no better than predicting none.", "caveats": ["By our own rule, a cell is partly crystallised if its cations' strongest Bragg peak is over half a perfect crystal's. Glassy ones have 0.15 to 0.4 of it, and some lie between.", "The hybrid's gaps of these glasses can miss those of real films by about 2 eV either way. Silica's is 9.9 eV against a measured 8.9 (Afanas'ev and Stesmans, 2000), and MgO's barriers on GaN are 2.3 eV for holes and 0.1 for electrons, against a measured 1.2 and 2.8 (Supardan and colleagues, 2019)."], "quench_ps": 14.1, "partly_crystallised": false, "density_g_cm3": 2.58, "optical_permittivity_zz": 2.556, "gap_ev": {"r2scan": 4.566, "hse06": 5.676, "dielectric_dependent_pbe0": 7.826, "dielectric_dependent_pbe0_with_vibrations": 7.605}, "cations": {"Al": {"anions_around": 4.2, "median_bond_angstrom": 1.786}, "Be": {"anions_around": 3.333, "median_bond_angstrom": 1.57}}, "largest_force_left_ev_angstrom": 0.029, "structure_from_learned_potential": {"lattice_angstrom": [[11.386, 0.0, 0.0], [0.0, 11.386, 0.0], [0.0, 0.0, 11.386]], "sites_fractional": [["O", 0.7257, 0.2061, 0.4412], ["O", 0.7856, 0.1874, 0.6874], ["O", 0.1869, 0.6384, 0.458], ["Be", 0.095, 0.5447, 0.1087], ["O", 0.1434, 0.3828, 0.5908], ["Al", 0.5109, 0.3203, 0.4765], ["Al", 0.0905, 0.0837, 0.503], ["O", 0.7741, 0.4995, 0.3865], ["O", 0.7995, 0.9021, 0.2525], ["O", 0.3064, 0.5317, 0.6896], ["O", 0.2082, 0.0653, 0.1439], ["Al", 0.8354, 0.2097, 0.115], ["Al", 0.9082, 0.4932, 0.4614], ["O", 0.8589, 0.6086, 0.8515], ["Al", 0.085, 0.1082, 0.2266], ["Al", 0.3128, 0.9106, 0.5106], ["O", 0.3101, 0.1356, 0.918], ["Al", 0.8833, 0.6254, 0.0076], ["O", 0.3731, 0.6697, 0.3091], ["Be", 0.0677, 0.7014, 0.4613], ["Al", 0.2513, 0.2674, 0.595], ["O", 0.7158, 0.9961, 0.796], ["Be", 0.5897, 0.1839, 0.0603], ["O", 0.5804, 0.5618, 0.9526], ["O", 0.4808, 0.8807, 0.2074], ["Al", 0.3734, 0.7678, 0.1926], ["O", 0.9907, 0.8626, 0.1699], ["O", 0.2409, 0.1645, 0.4737], ["Be", 0.3715, 0.4351, 0.7974], ["O", 0.4218, 0.7224, 0.0572], ["O", 0.8038, 0.7178, 0.0998], ["O", 0.35, 0.5232, 0.9053], ["Al", 0.219, 0.3426, 0.202], ["O", 0.3705, 0.775, 0.5521], ["Be", 0.5964, 0.434, 0.6882], ["O", 0.9714, 0.0411, 0.6241], ["O", 0.4536, 0.6818, 0.7665], ["Be", 0.487, 0.9448, 0.3254], ["Be", 0.7094, 0.616, 0.3481], ["Al", 0.8466, 0.7589, 0.7914], ["Be", 0.3277, 0.623, 0.8008], ["Be", 0.7126, 0.8742, 0.3506], ["Be", 0.2428, 0.0199, 0.6701], ["O", 0.7491, 0.3034, 0.2024], ["O", 0.9959, 0.2752, 0.7263], ["Al", 0.9433, 0.9127, 0.3229], ["Be", 0.191, 0.4506, 0.7022], ["O", 0.8519, 0.8147, 0.6491], ["O", 0.0826, 0.4868, 0.7902], ["O", 0.107, 0.2839, 0.9173], ["O", 0.3353, 0.2722, 0.1305], ["O", 0.6063, 0.0661, 0.6072], ["O", 0.5993, 0.9263, 0.9592], ["Al", 0.6844, 0.4154, 0.2828], ["O", 0.5468, 0.3136, 0.0299], ["Be", 0.0478, 0.356, 0.8154], ["O", 0.1991, 0.1486, 0.6956], ["Al", 0.7357, 0.0073, 0.9488], ["O", 0.0033, 0.7713, 0.8253], ["Al", 0.7648, 0.2852, 0.5657], ["Be", 0.0482, 0.3321, 0.025], ["Be", 0.7741, 0.5077, 0.8086], ["O", 0.0357, 0.6102, 0.0056], ["O", 0.9356, 0.0774, 0.879], ["Be", 0.4404, 0.3559, 0.1069], ["O", 0.1728, 0.9542, 0.5575], ["O", 0.9437, 0.6418, 0.5005], ["Al", 0.4359, 0.5793, 0.0201], ["O", 0.2306, 0.828, 0.1752], ["O", 0.3817, 0.3485, 0.5566], ["O", 0.031, 0.4415, 0.3797], ["Al", 0.0999, 0.7699, 0.2263], ["Al", 0.8374, 0.7566, 0.5059], ["O", 0.4848, 0.1734, 0.433], ["O", 0.2467, 0.942, 0.7872], ["Al", 0.0761, 0.6252, 0.8535], ["Be", 0.2177, 0.9333, 0.0831], ["O", 0.6513, 0.5707, 0.2331], ["Be", 0.3622, 0.4833, 0.5742], ["O", 0.4123, 0.551, 0.4731], ["Be", 0.3396, 0.668, 0.4583], ["O", 0.6246, 0.3604, 0.5801], ["Be", 0.8177, 0.4001, 0.0025], ["O", 0.7466, 0.3976, 0.8855], ["Al", 0.5934, 0.4073, 0.9153], ["Al", 0.9275, 0.1385, 0.7402], ["Al", 0.217, 0.2197, 0.8328], ["O", 0.3436, 0.9495, 0.0124], ["O", 0.9148, 0.3151, 0.0314], ["O", 0.277, 0.3402, 0.7639], ["O", 0.1157, 0.9252, 0.9806], ["Be", 0.0551, 0.3031, 0.385], ["O", 0.7187, 0.1389, 0.0333], ["O", 0.3756, 0.0245, 0.6024], ["O", 0.2712, 0.4409, 0.3091], ["O", 0.5372, 0.4, 0.3423], ["O", 0.2108, 0.7016, 0.8379], ["Al", 0.4917, 0.9374, 0.0638], ["Be", 0.365, 0.1044, 0.4548], ["O", 0.8658, 0.9046, 0.4623], ["Al", 0.9781, 0.9993, 0.0045], ["Be", 0.6194, 0.8901, 0.8156], ["O", 0.1106, 0.6142, 0.2224], ["Al", 0.1551, 0.5327, 0.3514], ["Be", 0.7287, 0.6075, 0.1317], ["O", 0.7204, 0.7357, 0.4075], ["Be", 0.442, 0.7824, 0.6758], ["O", 0.1124, 0.2531, 0.2699], ["Be", 0.3062, 0.0019, 0.8919], ["O", 0.1241, 0.4154, 0.1035], ["O", 0.5094, 0.3981, 0.7864], ["O", 0.96, 0.1066, 0.1282], ["O", 0.492, 0.0964, 0.0952], ["O", 0.0411, 0.0334, 0.3535], ["O", 0.3699, 0.9774, 0.3847], ["O", 0.0463, 0.7957, 0.3701], ["O", 0.8064, 0.511, 0.0727], ["O", 0.6108, 0.9622, 0.3818], ["Al", 0.5934, 0.6471, 0.8175], ["Al", 0.3374, 0.1246, 0.0735], ["Al", 0.1453, 0.8439, 0.8496], ["O", 0.5145, 0.8882, 0.7224], ["Be", 0.499, 0.9967, 0.6479], ["Be", 0.0132, 0.321, 0.5956], ["O", 0.8448, 0.9183, 0.0103], ["Be", 0.8462, 0.8474, 0.133], ["O", 0.4297, 0.4852, 0.146], ["O", 0.8827, 0.3897, 0.57], ["O", 0.6928, 0.7661, 0.822], ["O", 0.0199, 0.2272, 0.4887], ["O", 0.6727, 0.5437, 0.7263], ["Al", 0.6203, 0.0982, 0.456], ["Be", 0.9012, 0.9352, 0.5904], ["Al", 0.4192, 0.5142, 0.3122], ["Be", 0.6996, 0.0854, 0.6994]]}, "structure_after_r2scan": {"lattice_angstrom": [[11.128, -0.021, 0.041], [-0.021, 11.56, -0.141], [0.041, -0.141, 11.409]], "sites_fractional": [["O", 0.7343, 0.1941, 0.4434], ["O", 0.7803, 0.1905, 0.6915], ["O", 0.1863, 0.6393, 0.458], ["Be", 0.0954, 0.5453, 0.1101], ["O", 0.1416, 0.3797, 0.5913], ["Al", 0.5099, 0.3171, 0.4684], ["Al", 0.0861, 0.0846, 0.506], ["O", 0.7703, 0.5023, 0.3895], ["O", 0.7963, 0.8985, 0.2565], ["O", 0.3073, 0.5276, 0.6866], ["O", 0.2101, 0.0645, 0.1474], ["Al", 0.8369, 0.2134, 0.1155], ["Al", 0.9046, 0.494, 0.4674], ["O", 0.8613, 0.6088, 0.8505], ["Al", 0.0853, 0.1092, 0.232], ["Al", 0.309, 0.9084, 0.5093], ["O", 0.3118, 0.1349, 0.9196], ["Al", 0.8822, 0.627, 0.0071], ["O", 0.378, 0.6726, 0.3069], ["Be", 0.0669, 0.7042, 0.4629], ["Al", 0.252, 0.2661, 0.5971], ["O", 0.7205, 0.9942, 0.7894], ["Be", 0.5917, 0.1878, 0.0574], ["O", 0.5808, 0.5591, 0.9473], ["O", 0.4839, 0.8828, 0.2018], ["Al", 0.3771, 0.7673, 0.1897], ["O", 0.9911, 0.8619, 0.1738], ["O", 0.2386, 0.1618, 0.4768], ["Be", 0.3735, 0.4338, 0.7913], ["O", 0.4184, 0.7155, 0.0546], ["O", 0.8004, 0.719, 0.0996], ["O", 0.3492, 0.521, 0.9], ["Al", 0.2175, 0.3442, 0.2049], ["O", 0.3702, 0.7763, 0.5507], ["Be", 0.5992, 0.4322, 0.6814], ["O", 0.9675, 0.0443, 0.63], ["O", 0.455, 0.6804, 0.7613], ["Be", 0.4841, 0.9433, 0.3233], ["Be", 0.7055, 0.6168, 0.3527], ["Al", 0.8481, 0.7571, 0.7918], ["Be", 0.3296, 0.6205, 0.798], ["Be", 0.7077, 0.8698, 0.3531], ["Be", 0.2397, 0.0183, 0.6707], ["O", 0.7489, 0.3059, 0.2042], ["O", 0.9932, 0.2762, 0.7305], ["Al", 0.9418, 0.9121, 0.3268], ["Be", 0.19, 0.4492, 0.7005], ["O", 0.8556, 0.8143, 0.6522], ["O", 0.0832, 0.4858, 0.7914], ["O", 0.1119, 0.2875, 0.9179], ["O", 0.3342, 0.2739, 0.1301], ["O", 0.6052, 0.0626, 0.6066], ["O", 0.6042, 0.935, 0.9555], ["Al", 0.684, 0.4197, 0.281], ["O", 0.5474, 0.314, 0.0229], ["Be", 0.0494, 0.3572, 0.8181], ["O", 0.1996, 0.1472, 0.6975], ["Al", 0.7478, 0.0141, 0.9413], ["O", 0.0049, 0.7694, 0.8289], ["Al", 0.7669, 0.2798, 0.5654], ["Be", 0.0504, 0.334, 0.0265], ["Be", 0.7797, 0.5057, 0.8039], ["O", 0.0384, 0.609, 0.0065], ["O", 0.9235, 0.0792, 0.8858], ["Be", 0.4409, 0.3564, 0.1039], ["O", 0.1668, 0.9543, 0.5578], ["O", 0.9418, 0.6429, 0.5017], ["Al", 0.4342, 0.5751, 0.0175], ["O", 0.2325, 0.8289, 0.175], ["O", 0.3791, 0.3505, 0.5479], ["O", 0.0285, 0.4404, 0.3835], ["Al", 0.1004, 0.77, 0.2282], ["Al", 0.8361, 0.7591, 0.508], ["O", 0.4852, 0.1695, 0.4312], ["O", 0.245, 0.9421, 0.7872], ["Al", 0.0772, 0.6242, 0.8546], ["Be", 0.2202, 0.9331, 0.0854], ["O", 0.6484, 0.5721, 0.2358], ["Be", 0.3613, 0.4838, 0.5669], ["O", 0.4145, 0.5539, 0.4699], ["Be", 0.3421, 0.6697, 0.4561], ["O", 0.6253, 0.3573, 0.5722], ["Be", 0.8188, 0.4023, 0.0012], ["O", 0.7523, 0.3995, 0.8815], ["Al", 0.5955, 0.4062, 0.9098], ["Al", 0.923, 0.1418, 0.7464], ["Al", 0.2227, 0.2198, 0.8331], ["O", 0.3467, 0.9506, 0.0107], ["O", 0.9149, 0.3168, 0.0316], ["O", 0.2796, 0.337, 0.7594], ["O", 0.1164, 0.9265, 0.9817], ["Be", 0.0534, 0.3032, 0.391], ["O", 0.7216, 0.1433, 0.03], ["O", 0.3743, 0.0203, 0.6019], ["O", 0.2707, 0.4453, 0.3086], ["O", 0.5341, 0.3975, 0.337], ["O", 0.2142, 0.7008, 0.8362], ["Al", 0.4975, 0.9465, 0.0633], ["Be", 0.3627, 0.1007, 0.4534], ["O", 0.8647, 0.9048, 0.4679], ["Al", 0.979, 0.0022, 0.0077], ["Be", 0.6208, 0.8908, 0.8158], ["O", 0.1082, 0.6159, 0.2246], ["Al", 0.1508, 0.5346, 0.3511], ["Be", 0.7263, 0.6094, 0.1335], ["O", 0.7165, 0.7366, 0.4106], ["Be", 0.4422, 0.7808, 0.6743], ["O", 0.1134, 0.2535, 0.2751], ["Be", 0.3073, 0.0021, 0.8923], ["O", 0.1228, 0.4169, 0.1084], ["O", 0.5125, 0.3946, 0.7801], ["O", 0.9618, 0.1106, 0.1302], ["O", 0.494, 0.1015, 0.0983], ["O", 0.0386, 0.0342, 0.3555], ["O", 0.3637, 0.9739, 0.3829], ["O", 0.0464, 0.7967, 0.3729], ["O", 0.8057, 0.5131, 0.0722], ["O", 0.6063, 0.9578, 0.385], ["Al", 0.5951, 0.6451, 0.8156], ["Al", 0.3373, 0.1273, 0.0752], ["Al", 0.1484, 0.8413, 0.8515], ["O", 0.5146, 0.8865, 0.7219], ["Be", 0.4985, 0.9914, 0.6474], ["Be", 0.0099, 0.3206, 0.5992], ["O", 0.8453, 0.9201, 0.0143], ["Be", 0.8451, 0.8481, 0.1343], ["O", 0.4299, 0.4844, 0.142], ["O", 0.8802, 0.3912, 0.5739], ["O", 0.6924, 0.7654, 0.8231], ["O", 0.014, 0.2266, 0.492], ["O", 0.6763, 0.5414, 0.7226], ["Al", 0.6217, 0.0936, 0.457], ["Be", 0.9004, 0.9353, 0.5966], ["Al", 0.4211, 0.5174, 0.3088], ["Be", 0.6988, 0.0844, 0.6984]]}, "run_times": ["r²SCAN and HSE06 on the channel's crystal in our DFT code (4 atoms): 11 s on 16 vCPUs (Intel Xeon).", "melt, quench and vibrations of the glass with PET-MAD, 6 runs (135 atoms): 2,128 to 3,064 s each on 4 vCPUs (AMD EPYC).", "r²SCAN relaxation of the glass in our DFT code, 6 runs (135 atoms): 170 to 282 s each on 16 vCPUs (AMD EPYC, Intel Xeon).", "levels of the glass in our DFT code, once with HSE06 and twice with dielectric-dependent PBE0, 6 runs (135 atoms): 142 to 281 s each on 16 vCPUs (AMD EPYC, Intel Xeon).", "melt and quench of the insulator on the channel with PET-MAD, 10 runs (321 atoms): 1,097 to 2,917 s each on 16 vCPUs (AMD EPYC, Intel Xeon).", "r²SCAN relaxation of the stack in our DFT code, 10 runs (411 atoms): 335 to 774 s each on 16 vCPUs (AMD EPYC, Intel Xeon)."]}